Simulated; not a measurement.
{"formula": "Sc5NS4", "space_group": "I4/m", "property": "band gap", "method": {"name": "HSE06, without phonons or spin–orbit coupling", "program": "dft", "known_error": "In our tests HSE06 closed several narrow gaps, of up to 0.3 eV, and an optical one of 0.75 eV. A zero can also be false where the real crystal has a lower symmetry."}, "notes": ["The calculation keeps the crystal's symmetry, so it could miss a gap that needs orbitals or charges to order, or atoms to pair."], "values": {"band_gap_eV": 0.0}, "structure": {"cell": {"a": 8.046, "c": 5.105}, "sites": [["Sc", "2a", 0, 0, 0], ["Sc", "8h", 0.238, 0.4103, 0], ["N", "2b", 0, 0, 0.5], ["S", "8h", 0.094, 0.6967, 0]], "relaxed_in": "r²SCAN", "starting_structure": "a calculated one from the Alexandria database"}, "ground_state": {"method": "r²SCAN", "program": "dft", "energy_above_hull_meV_per_atom": 80, "band_gap_eV": 0.0, "magnetic_order": "none"}, "run_times": {"this_property": ["HSE06 single point with band energies (10 atoms, 6×6×6 k-mesh, bands at 3 k-points): 30 s on 16 vCPUs (AMD EPYC)."]}}